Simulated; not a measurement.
{"formula": "CdAlSbS", "space_group": "R3m", "property": "effective masses", "method": {"name": "r²SCAN+rVV10 without spin–orbit coupling or phonons, as the bare bands' conductivity masses, averaged over each edge's carriers at 300 K", "program": "The DFT code and BoltzTraP2 26.3.1", "known_error": "In our tests against HSE06 with spin–orbit coupling, r²SCAN's mean masses were 8% off for the electrons of 12 semiconductors and 13% off for the holes of nine, which were mostly too light."}, "notes": ["A carrier's mass is the harmonic mean over directions.", "The distance to the next band is the least at one k-point, among the states within 0.1 eV of the edge.", "Spin–orbit coupling on its heavy atoms can change the masses markedly.", "Spin–orbit coupling splits a degenerate valence top, and can make the holes' density-of-states mass lighter.", "The remaining notes are on the crystal's structure and ground state.", "Without spin–orbit coupling, a narrow gap in r²SCAN+rVV10 of a compound of Sb, Te, Hg or Tl can be too wide as well as too narrow.", "With spin–orbit coupling a gap in r²SCAN+rVV10 is usually too narrow, so it needn't be nearer the real one than the gap without."], "values": {"electron_mass_mₑ": 0.18, "electron_masses_by_direction_mₑ": {"in the ab plane": 0.21, "along c": 0.14}, "electron_density_of_states_mass_mₑ": 0.17, "effective_density_of_conduction_states_at_300_K_per_cm3": 1.8e+18, "conduction_bottom_at": "Γ", "distance_to_the_next_conduction_band_eV": 1.94, "hole_mass_mₑ": 0.44, "hole_masses_by_direction_mₑ": {"in the ab plane": 0.31, "along c": 2.4}, "hole_density_of_states_mass_mₑ": 1.0, "effective_density_of_valence_states_at_300_K_per_cm3": 2.7e+19, "valence_top_at": "Γ", "distance_to_the_next_valence_band_eV": 0.0}, "structure": {"cell": {"a": 4.265, "c": 20.565}, "sites": [["Cd", "3a", 0, 0, 0], ["Al", "3a", 0, 0, 0.4884], ["Sb", "3a", 0, 0, 0.8658], ["S", "3a", 0, 0, 0.3772]], "relaxed_in": "r²SCAN+rVV10", "starting_structure": "a calculated one, made by putting other elements into a structure from the Materials Project or the Crystallography Open Database and relaxing it with the learned potential PET-OMat"}, "ground_state": {"method": "r²SCAN+rVV10", "program": "dft", "energy_above_hull_meV_per_atom": 36, "magnetic_order": "none"}, "notes_on_the_results": {"notes": ["Two bands meet at the valence top."]}, "run_times": {"this_property": ["r²SCAN+rVV10 single point with band energies, 6 runs (4 atoms, 242 k-points): from 11 s (bands at 58 k-points) to 25 s (bands at 320 k-points) on 4 vCPUs (AMD EPYC), summing to 1.8 min.", "BoltzTraP2, band interpolation and Boltzmann transport (4 atoms, 3 bands, 535 irreducible k-points): 29 s on 4 vCPUs (AMD EPYC).", "Together these used 9.1 vCPU-minutes."]}}